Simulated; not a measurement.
{"formula": "Ba4Nb3O10", "space_group": "I4/mmm", "property": "optical response and colour of a metal", "method": {"name": "r²SCAN", "program": "dft", "known_error": "In our tests on 21 metals, its reflectance near 633 nm missed the measured one by 4 percentage points in the median, but by 19 to 28 in copper, TiN and AuAl₂, and in an earlier test by 38 in VN."}, "notes": ["The spectrum is that of independent particles, without local fields or spin–orbit coupling. The free electrons' damping isn't calculated, but taken as 0.1 eV. The transitions between bands are smeared by 0.1 eV, and their lifetimes, which would smooth peaks and dips, are left out.", "A reflectance is a flat surface's at normal incidence, and the colour is that of its mirror reflection in daylight. They and ε are means over polarisations. The film is free-standing and has that mean ε, and the sunlight is AM1.5G. The sphere is far smaller than the wavelength, and a value for a range is a mean over photon energy. The dip is the lowest clear local minimum from 390 to 750 nm, and its place is only rough.", "Correlation, which makes the electrons of a narrow d band heavier, is left out, so the real plasma energies are probably lower.", "The lowest plasmon is taken as the first energy at which ε₁ rises through zero with an ε₂ under 2, or under 5 if that zero is sharp. The strongest peak of energy loss can lie far higher."], "structure": {"cell": {"a": 4.107, "c": 29.717}, "sites": [["Ba", "4e", 0, 0, 0.2972], ["Ba", "4e", 0, 0, 0.432], ["Nb", "2a", 0, 0, 0], ["Nb", "4e", 0, 0, 0.1379], ["O", "4c", 0, 0.5, 0], ["O", "4e", 0, 0, 0.0696], ["O", "4e", 0, 0, 0.2067], ["O", "8g", 0, 0.5, 0.138]], "relaxed_in": "r²SCAN", "starting_structure": "a calculated one from the Alexandria database"}, "values": {"unscreened_plasma_energy_of_free_electrons_eV": 3.47, "least_unscreened_plasma_energy_over_polarisations_eV": 1.5, "polarisation_of_plasmon_and_onset": "across c", "lowest_plasmon_eV": 1.98, "interband_onset_eV": null, "width_of_clear_window_above_plasmon_eV": 2.68, "reflectance_percent": {"450 nm": 7, "550 nm": 1, "633 nm": 28, "650 nm": 50}, "permittivity_at_633_nm": {"ε1": -0.07, "ε2": 0.38}, "dip_in_reflectance": {"wavelength_nm": 570, "reflectance_percent": 1}, "interband_ε2": {"0.5 eV": 13, "0.75 eV": 25, "1 eV": 4.4, "1.25 eV": 0.41, "1.5 eV": 0.56, "2 eV": 0.2, "3 eV": 0.39, "5 eV": 3.4}, "plasmonic_quality_−ε1/ε2_at_633_nm": 0.18, "colour_CIELAB": {"L*": 26, "a*": 48, "b*": -7, "C*": 48}, "sunlight_absorbed_by_an_opaque_piece_percent": 48, "daylight_through_a_10_nm_film_percent": 96, "width_of_hyperbolic_range_eV": 0.0, "absorption_of_a_small_sphere_in_water_um2_per_um3": {"400 to 700 nm": 4.9, "700 to 1350 nm": 44}, "mean_interband_ε2_from_800_to_2500_nm": 8.6}, "ground_state": {"method": "r²SCAN", "program": "dft", "energy_above_hull_meV_per_atom": 0, "magnetic_order": "none"}, "notes_on_the_results": {"notes": ["The DFT code found the electrons' ground state again for the spectrum, with its own PAW datasets, at the structure that an earlier build had relaxed. The spectrum's ε₁ includes, at each photon energy, the part from the empty bands above those that are summed, and from the atoms' cores where their datasets allow that.", "The free electrons' plasma energy is 3.47 eV (4.1 across c and 1.5 along c). The plasmon is given for light polarised across c, where the crystal conducts best. With the transitions between bands, the lowest plasmon lies at 1.98 eV, where that polarisation's ε₁ rises through zero and ε₂, with the free electrons' part, is 0.50. By axis, the lowest plasmons are: 1.98 eV across c and 1.95 eV (a zero at 0.21 eV is too damped) along c.", "Up to 8 eV, the mean ε₂ of the transitions between bands has local peaks of 25 at 0.7 eV, 0.62 at 2.8 eV and 6.2 at 6.0 eV. For light polarised across c, the ε₂ of the transitions between bands is already over 1 at 0.3 eV, the lowest energy that is looked at, so no onset is given. But it falls under 1 higher up. Counting only energies below 5 eV, it stays there longest from 0.80 eV, and that stretch ends at 4.66 eV. It stays under 1 from the plasmon up to 4.66 eV, which is a clear window of 2.68 eV.", "At 633 nm, depending on the polarisation, it reflects 26% across c and 30% along c, a contrast of 4 points.", "Between 0.5 and 5 eV, a small sphere of it in water absorbs with its most prominent peak at 1.56 eV, where its cross-section for each volume is 303 μm² per μm³ and ε is −3.5 + 0.25i for the polarisation that absorbs most. The sphere's plasmon needs ε₁ near −3.5 and a small ε₂.", "From 0.3 eV, the lowest energy that is looked at, to 0.72 eV, ε₁ is negative for one polarisation and positive for another. But to count as hyperbolic it has to be larger in size than ε₂ in both, and no such range is 0.05 eV wide. Within that stretch it comes nearest at 0.47 eV, where ε is −73 + 18i across c and 31 + 33i along c."]}, "run_times": {"this_property": ["r²SCAN single point with independent-particle optics (17 atoms, 256 k-points, 117 empty bands, k·p interpolation between 128 of the k-points): 43 s on 16 vCPUs (Intel Xeon)."]}}